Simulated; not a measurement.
{"formula": "K2WCl6", "space_group": "C2/m", "property": "phonon spectrum", "method": {"name": "harmonic phonons by finite displacements in r²SCAN+U+rVV10", "program": "Our DFT code for the forces and phonopy 4.13 for the interpolation, with our own scripts for the force constants and sums", "known_error": "In our tests of r²SCAN, 11 of 136 crystals with a measured structure had an imaginary mode, and in 7 crystals whose lowest mode was at 20i to 73i cm⁻¹, VASP's lay within 9 cm⁻¹ of it."}, "notes": ["The force constants are from frozen waves at 8 distinct wavevectors, on a superlattice that is at least 13 Å across.", "Its magnetic state has less symmetry than its space group, as has any distortion that comes with it, which can split modes, and where it makes two kinds of one named point, the softer is listed.", "The LO–TO splitting is from Born charges and ε∞ found by perturbation theory in our DFT code with PBEsol+U, on the crystal as relaxed in PBEsol+U, with a U of 6.2 eV on W, so the longitudinal modes and the highest frequency are less sure than the rest.", "The zone's boundary is listed only where a wave doubles the cell.", "The dispersion's lines are in the reciprocal axes of the conventional cell, and run from Γ up to the wave that doubles the primitive cell. A point with * is interpolated, which is least sure for the lowest branches, and can make a real mode imaginary. At ζ = 0 the longitudinal modes have their shift for that direction. A mode with * that lies below the lowest calculated one may be the interpolation's own error. The moments make some equivalent directions unlike. Each line is only one of those, and its indices don't say which.", "A negative frequency is an imaginary one.", "Wavevectors q are in the reciprocal axes of the conventional cell.", "The values leave out spin–orbit coupling.", "The remaining notes are on the crystal's structure and ground state.", "The magnetic orders were compared without spin–orbit coupling, which is strong on W, and can change which is lowest.", "r²SCAN+U+rVV10 can choose the wrong magnetic order, or give one to a crystal that really has none.", "With a U, an order of the d orbitals can distort a crystal far more than it really does."], "caution": "Some of these results are doubtful; see the notes after them.", "structure": {"cell": {"a": 11.805, "b": 6.932, "c": 7.177, "beta": 126.92}, "sites": [["K", "4i", 0.2476, 0, 0.7411], ["W", "2a", 0, 0, 0], ["Cl", "4i", 0.2487, 0, 0.299], ["Cl", "8j", 0.029, 0.2426, 0.7924]], "relaxed_in": "r²SCAN+U+rVV10 (U = 3 eV on W)", "starting_structure": "a calculated one from the Materials Project"}, "values": {"has_imaginary_modes": true, "most_imaginary_frequency_cm-1": -33, "most_imaginary_at": "q = (1, 0, 0)", "highest_frequency_cm-1": 349, "optical_frequencies_at_gamma_cm-1": [16, 40, 57, 74, 76, 76, 81, 95, 95, 114, 122, 126, 156, 161, 163, 169, 170, 182, 236, 268, 302, 308, 315, 349], "frequencies_at_zone_boundary_cm-1": {"q = (1, 0, 0)": [-33, 2, 37, 45, 60, 64, 73, 74, 78, 86, 92, 103, 118, 121, 129, 132, 157, 157, 162, 167, 169, 169, 304, 305, 312, 319, 340], "q = (1/2, 1/2, 1/2)": [-24, 41, 42, 53, 58, 64, 72, 76, 85, 87, 92, 107, 122, 130, 136, 152, 156, 159, 162, 167, 177, 246, 294, 305, 310, 317, 342], "q = (1, 0, 1/2)": [-11, 16, 39, 45, 52, 53, 71, 80, 80, 84, 88, 113, 119, 126, 132, 151, 157, 161, 165, 175, 177, 210, 285, 298, 300, 340, 344], "q = (0, 0, 1/2)": [20, 32, 46, 48, 60, 62, 67, 79, 79, 80, 83, 107, 124, 130, 138, 153, 160, 160, 160, 177, 179, 235, 285, 294, 298, 343, 344], "q = (1/2, 1/2, 0)": [23, 30, 35, 58, 62, 72, 78, 79, 81, 84, 98, 108, 110, 129, 138, 154, 156, 162, 164, 170, 173, 236, 279, 296, 299, 341, 343]}, "dispersion_cm-1": {"(ζ, 0, 0)": {"ζ = 0": [0, 0, 0, 16, 40, 57, 74, 76, 81, 93, 95, 95, 114, 123, 126, 161, 163, 169, 170, 173, 182, 236, 268, 302, 309, 342, 349], "ζ = 1/2*": [10, 31, 36, 44, 51, 62, 73, 76, 85, 90, 103, 103, 117, 127, 128, 154, 159, 165, 168, 170, 176, 177, 282, 305, 311, 333, 346], "ζ = 1": [-33, 2, 37, 45, 60, 64, 73, 74, 78, 86, 92, 103, 118, 121, 129, 132, 157, 157, 162, 167, 169, 169, 304, 305, 312, 319, 340]}, "(0, ζ, 0)": {"ζ = 0": [0, 0, 0, 16, 40, 57, 76, 76, 81, 94, 95, 98, 115, 122, 127, 156, 163, 169, 169, 173, 182, 236, 268, 308, 314, 328, 349], "ζ = 1/2*": [-35, 37, 46, 53, 60, 61, 75, 79, 87, 92, 99, 101, 122, 122, 136, 152, 155, 162, 166, 168, 176, 231, 270, 301, 316, 329, 343], "ζ = 3/4*": [-41, 35, 50, 52, 63, 63, 76, 80, 89, 91, 96, 111, 122, 123, 134, 141, 157, 160, 166, 166, 168, 171, 283, 309, 318, 323, 340], "ζ = 1": [-33, 2, 37, 45, 60, 64, 73, 74, 78, 86, 92, 103, 118, 121, 129, 132, 157, 157, 162, 167, 169, 169, 304, 305, 312, 319, 340]}, "(0, 0, ζ)": {"ζ = 0": [0, 0, 0, 16, 40, 57, 74, 76, 81, 81, 95, 103, 114, 126, 128, 158, 162, 163, 169, 181, 182, 236, 268, 302, 310, 338, 349], "ζ = 1/8*": [-10, 11, 23, 28, 43, 56, 73, 77, 80, 82, 92, 106, 114, 126, 130, 157, 161, 163, 168, 179, 182, 236, 269, 301, 310, 339, 348], "ζ = 1/4*": [4, 21, 41, 43, 48, 55, 70, 78, 79, 83, 87, 112, 114, 128, 134, 156, 159, 161, 166, 178, 182, 235, 273, 299, 307, 340, 346], "ζ = 1/2": [20, 32, 46, 48, 60, 62, 67, 79, 79, 80, 83, 107, 124, 130, 138, 153, 160, 160, 160, 177, 179, 235, 285, 294, 298, 343, 344]}}, "density_of_states": {"bin_width_cm-1": 20, "percent_of_modes": [2, 5, 10, 11, 10, 6, 9, 8, 14, 1, 1, 1, 1, 2, 2, 7, 3, 4], "percent_imaginary": 1.9}, "mean_frequency_cm-1": null, "zero_point_energy_meV_per_atom": null, "vibrational_entropy_J_per_K_mol_atoms": null, "isochoric_heat_capacity_J_per_K_mol_atoms": null}, "ground_state": {"method": "r²SCAN+U+rVV10", "program": "our DFT code", "energy_above_hull_meV_per_atom": 0, "magnetic_order": "antiferromagnetic"}, "notes_on_the_results": {"notes": ["There are imaginary modes at 4 of the 8 wavevectors that were calculated. The lowest calculated mode is 33i cm⁻¹ at the zone-boundary point q = (1, 0, 0). It has 90% of its kinetic energy on Cl. Cl moves furthest. So the crystal would distort at 0 K, unless zero-point motion prevents it. Heat can make such a structure stable, which harmonic phonons can't show.", "The optical frequencies at Γ are without the shift of the longitudinal modes, which takes none above the highest.", "The sums over the modes don't count as values, since they need every mode to be real. With every imaginary mode, which is 1.9% of all, taken as a real one of the same size, the sums over the zone give a mean frequency of 145 cm⁻¹, a zero-point energy of 27.0 meV per atom, and at 298 K an entropy of 40.6 and a heat capacity of 23.6 J/(K·mol of atoms). The lowest gap in the spectrum runs from 256 to 268 cm⁻¹.", "The forces are those of its calculated antiferromagnetic order at 0 K.", "Its d or f orbitals are ordered, and how its modes split depends on which of their states the search found.", "The remaining notes are on the crystal's structure and ground state.", "The crystal's relaxation began in space group Fm-3m with 9 atoms in the primitive cell, and didn't keep that symmetry.", "The gap in r²SCAN+U+rVV10 may be too narrow, but a U on Mo or W can also open a gap in a crystal that is really a metal."]}, "run_times": {"this_property": ["Our DFT code, r²SCAN+U+rVV10 single point, 136 runs (spin-polarised): from 27 s (18 atoms, 96 k-points) to 2.8 min (36 atoms, 48 k-points) on 16 vCPUs (AMD EPYC), summing to 3.5 h.", "Our DFT code, PBEsol+U single point, 4 runs (18 atoms, spin-polarised): from 10 s (12 k-points, light settings) to 21 s (24 k-points) on 4 vCPUs (AMD EPYC), summing to 61 s.", "Our DFT code, PBEsol+U search for the lowest filling of the orbitals, 2 runs (18 atoms, spin-polarised, light settings): 16 s (9 k-points) and 2.1 min (8 k-points) on 4 vCPUs (AMD EPYC).", "Our DFT code, PBEsol+U relaxation, 3 runs (18 atoms, spin-polarised): from 18 s (24 k-points, 4 steps) to 23 s (24 k-points, 9 steps) on 16 vCPUs (AMD EPYC), summing to 63 s.", "Our DFT code, PBEsol+U single point with band energies, 2 runs (18 atoms, 90 k-points, spin-polarised): 27 s (bands at 89 k-points) and 29 s (bands at 74 k-points) on 16 vCPUs (AMD EPYC).", "Our DFT code, PBEsol+U DFPT permittivity and Born charges with their ground state (18 atoms, 36 k-points, further k-points of its own for the field's response, spin-polarised): 2.8 min on 16 vCPUs (AMD EPYC).", "phonopy, phonon spectrum and thermal properties from given force constants (9 atoms): 4 s on 4 vCPUs (AMD EPYC).", "phonopy, phonon density of states from given force constants (9 atoms): 2 s on 4 vCPUs (AMD EPYC).", "phonopy, phonon dispersion from given force constants (9 atoms): 1 s on 4 vCPUs (AMD EPYC).", "Together these used 58 vCPU-hours."]}}